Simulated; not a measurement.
{"material": "amorphous Si₇₄Ba₂₆ oxynitride with 53% N", "family": "silicate glasses and oxynitrides", "design": {"base": "Si", "second": "Ba", "second_percent": 26, "third": null, "third_percent": 0, "fourth": null, "fourth_percent": 0, "nitrogen": 53}, "nominal_atomic_percent": {"Ba": 10.95, "N": 30.69, "O": 27.21, "Si": 31.15}, "method": "One cell of this glass, which learned potentials quenched from the melt and DFT then relaxed. One cell's values scatter about the glass's. Springs kept the hot anions from pairing. So fast a quench leaves more disorder than a real glass has, and the composition may really crystallise or unmix. VASP then calculated the cells in r²SCAN+rVV10 at one k-point, without spin. A cell counts as relaxed if no force is over 0.15 eV/Å. A learned potential proposes how the ions follow a strain or a field, and directions in which it slides are pinned. That can leave one cell's modulus a fifth too high. The moduli are Voigt's averages, an upper bound. Neighbours are counted within 1.32 times the cation's usual distance to its three nearest anions, and their means are over the cations. The mean bond length averages each kind of bond's median. The formation energy is from the elements' crystals and molecules, whose runs had their own cutoff and k-meshes, with no correction. The electrons' responses are plain r²SCAN's. The spectrum is of independent electrons on a finer mesh, with the empty bands raised by HSE06's shift. Tauc's line is fitted where α is 30,000 to 200,000 per cm, and no gap is given where it ends well below the cells' lowest transitions. The index is at 633 nm, from ε∞ in a finite field, with that spectrum's dispersion.", "check_against_measurements": {"summary": "Against measurements on dense films and bulk glasses of oxides and oxynitrides, this method's mean error, and its root-mean-square error in a change, were: density 1% low and 5% (45 cases); Young's modulus 18% low and 21% (29 cases); index 1% high and 3% (34 cases); dielectric constant κ 3% low and 37% (76 cases); Tauc gap 13% low and 23% (31 cases, and 1 with no value). Over amorphous materials of all sorts, they were 1% high and 2% for 50 bond lengths, and 1% high and 13% for 53 coordination numbers. No formation energy or thermal conductivity was compared.", "properties": {"density": {"bar": "met", "least_change_taken_as_resolved": "12%"}, "Young's modulus": {"bar": "missed, with an error in a change of 21% (23% among films), against a bar of 11% and 64% for predicting no change", "least_change_taken_as_resolved": "26%"}, "refractive index": {"bar": "missed, with an error in a change of 4.1% among films, against a bar of 3.5% and 19% for predicting no change", "least_change_taken_as_resolved": "7%"}, "dielectric constant κ": {"bar": "missed, with an error in a change of 37% (45% among films), against a bar of 15% and 90% for predicting no change", "least_change_taken_as_resolved": "45%"}, "Tauc gap": {"bar": "missed, with an error in a change of 23%, against a bar of 9% and 39% for predicting no change", "least_change_taken_as_resolved": "26%"}, "mean bond length": {"bar": "missed, with an error in a change of 2.7% among films, against a bar of 2% and 22% for predicting no change", "least_change_taken_as_resolved": "4%"}, "mean coordination number": {"bar": "missed, with an error in a change of 13% (15% among films), against a bar of 10% and 69% for predicting no change", "least_change_taken_as_resolved": "17%"}}}, "atoms_in_the_cell": {"Ba": 11, "N": 30, "O": 26, "Si": 30}, "density_g_per_cm3": 3.749, "youngs_modulus_gpa": 102.211, "mean_coordination": 4.829, "mean_bond_length_angstrom": 2.157, "formation_energy_ev_per_atom": -2.031, "static_dielectric_constant": 11.677, "refractive_index": 1.844, "tauc_gap_ev": 4.262, "bulk_modulus_gpa": 76.922, "shear_modulus_gpa": 39.972, "electronic_dielectric_constant": 3.31, "hse06_gap_between_levels_at_gamma_ev": 3.59, "failures": [], "structure_from_the_learned_potential": {"cubic_cell_side_angstrom": 11.23, "positions_angstrom": {"Ba": [[2.542, 4.747, 4.561], [0.038, 0.858, 10.475], [10.582, 2.843, 2.598], [4.082, 8.198, 7.133], [1.389, 10.866, 4.708], [9.594, 5.71, 0.57], [7.341, 2.903, 9.837], [9.042, 10.024, 1.518], [3.377, 1.41, 8.062], [4.616, 4.818, 1.306], [8.423, 8.073, 6.283]], "N": [[7.262, 4.071, 7.109], [2.469, 9.421, 2.587], [4.801, 9.068, 1.633], [0.112, 6.781, 10.14], [0.572, 9.573, 9.451], [5.837, 0.561, 9.277], [5.958, 2.195, 2.724], [7.512, 7.866, 1.637], [6.112, 4.849, 3.498], [3.819, 0.66, 1.368], [5.228, 10.815, 6.681], [2.46, 9.777, 0.08], [1.177, 6.704, 7.605], [10.748, 9.093, 6.862], [7.484, 1.212, 7.189], [9.963, 0.19, 8.22], [3.164, 2.788, 2.614], [5.432, 3.038, 5.608], [7.729, 2.529, 4.754], [2.399, 5.037, 9.687], [5.154, 5.973, 5.914], [4.194, 6.841, 3.461], [0.968, 2.733, 8.829], [4.135, 0.502, 4.182], [9.806, 2.726, 7.088], [6.756, 9.505, 10.779], [11.169, 8.708, 0.856], [7.093, 0.801, 0.566], [10.984, 6.691, 5.553], [9.418, 8.989, 9.633]], "O": [[5.557, 7.143, 11.174], [0.098, 5.021, 3.439], [2.652, 7.79, 9.467], [7.307, 5.321, 10.412], [2.502, 7.286, 1.379], [4.992, 6.048, 9.001], [1.963, 8.576, 5.713], [8.514, 0.997, 2.836], [9.27, 4.755, 5.201], [1.153, 1.701, 6.318], [9.38, 0.519, 5.408], [4.273, 4.086, 7.662], [9.159, 6.463, 3.287], [8.781, 8.96, 3.822], [1.033, 1.182, 1.711], [7.373, 9.853, 8.107], [6.88, 11.107, 4.546], [7.12, 7.518, 8.99], [9.773, 5.36, 7.631], [0.121, 3.829, 11.216], [8.263, 3.102, 1.307], [0.692, 4.249, 6.538], [4.794, 3.683, 10.167], [3.1, 10.228, 8.604], [2.355, 2.547, 11.076], [6.82, 7.352, 4.296]], "Si": [[6.338, 11.15, 10.688], [3.6, 8.009, 2.472], [4.052, 4.695, 9.198], [5.487, 4.518, 6.591], [0.382, 2.752, 7.258], [6.965, 2.563, 6.287], [6.427, 11.192, 7.814], [10.925, 8.384, 10.415], [1.372, 3.638, 10.203], [3.515, 10.228, 1.363], [5.359, 0.014, 5.109], [1.579, 8.701, 1.201], [1.54, 6.558, 9.313], [8.014, 7.688, 3.21], [5.567, 6.246, 4.277], [8.137, 0.913, 4.425], [7.383, 1.853, 1.803], [0.666, 7.966, 6.416], [8.976, 4.216, 6.729], [6.303, 6.426, 9.911], [9.257, 1.076, 7.033], [6.289, 3.312, 4.02], [4.341, 1.516, 2.823], [7.736, 8.964, 9.456], [2.27, 9.407, 9.66], [2.473, 1.846, 1.351], [0.022, 5.677, 6.939], [10.234, 5.782, 4.315], [6.16, 8.398, 0.825], [10.509, 9.84, 8.326]]}}, "structure_relaxed_by_dft": {"cubic_cell_side_angstrom": 11.221, "positions_angstrom": {"Ba": [[2.565, 4.699, 4.624], [0.061, 0.824, 10.492], [10.603, 2.834, 2.564], [4.061, 8.19, 7.126], [1.338, 10.879, 4.662], [9.54, 5.696, 0.585], [7.342, 2.915, 9.811], [9.014, 10.024, 1.483], [3.39, 1.4, 7.946], [4.437, 4.856, 1.3], [8.383, 7.968, 6.315]], "N": [[7.263, 4.067, 7.103], [2.456, 9.402, 2.58], [4.791, 9.046, 1.661], [0.128, 6.765, 10.153], [0.566, 9.541, 9.434], [5.815, 0.561, 9.241], [5.962, 2.184, 2.702], [7.519, 7.854, 1.618], [6.046, 4.85, 3.457], [3.831, 0.644, 1.358], [5.264, 10.735, 6.649], [2.443, 9.76, 0.084], [1.189, 6.716, 7.599], [10.671, 9.059, 6.868], [7.477, 1.207, 7.159], [9.965, 0.201, 8.224], [3.156, 2.752, 2.634], [5.428, 3.054, 5.585], [7.734, 2.546, 4.722], [2.393, 5.022, 9.672], [5.189, 5.983, 5.925], [4.153, 6.848, 3.52], [0.99, 2.68, 8.828], [4.14, 0.471, 4.171], [9.804, 2.728, 7.092], [6.716, 9.511, 10.782], [11.144, 8.695, 0.866], [7.127, 0.832, 0.521], [10.995, 6.689, 5.546], [9.399, 8.975, 9.655]], "O": [[5.542, 7.129, 11.176], [0.108, 4.988, 3.455], [2.663, 7.788, 9.466], [7.317, 5.333, 10.375], [2.482, 7.256, 1.412], [4.973, 6.046, 8.984], [1.937, 8.632, 5.73], [8.537, 1.009, 2.803], [9.25, 4.783, 5.216], [1.147, 1.71, 6.284], [9.393, 0.541, 5.394], [4.29, 4.067, 7.66], [9.169, 6.471, 3.28], [8.783, 8.972, 3.811], [1.044, 1.133, 1.71], [7.406, 9.858, 8.111], [6.893, 11.117, 4.501], [7.075, 7.536, 8.979], [9.777, 5.371, 7.637], [0.109, 3.808, 11.2], [8.28, 3.129, 1.308], [0.703, 4.246, 6.568], [4.808, 3.705, 10.19], [3.087, 10.243, 8.597], [2.355, 2.553, 11.09], [6.813, 7.351, 4.27]], "Si": [[6.311, 11.166, 10.67], [3.578, 8.004, 2.506], [4.047, 4.682, 9.191], [5.509, 4.517, 6.59], [0.381, 2.74, 7.264], [6.964, 2.564, 6.253], [6.435, 11.17, 7.791], [10.91, 8.36, 10.414], [1.368, 3.622, 10.187], [3.507, 10.204, 1.365], [5.375, 11.182, 5.08], [1.563, 8.68, 1.21], [1.545, 6.557, 9.308], [8.02, 7.696, 3.198], [5.556, 6.248, 4.276], [8.154, 0.933, 4.397], [7.391, 1.869, 1.777], [0.646, 7.983, 6.418], [8.975, 4.218, 6.741], [6.282, 6.425, 9.898], [9.253, 1.077, 7.026], [6.279, 3.319, 3.991], [4.353, 1.493, 2.821], [7.718, 8.967, 9.468], [2.265, 9.404, 9.653], [2.48, 1.823, 1.356], [0.036, 5.683, 6.94], [10.236, 5.782, 4.315], [6.145, 8.389, 0.836], [10.477, 9.825, 8.328]]}}, "run_times": ["melt and quench on the learned potential PET-MAD-S 1.6 (with VASP's single points, to correct its pressure), 6 runs (97 to 100 atoms): 3,806 to 8,016 s each on 4 vCPUs (AMD EPYC, Intel Xeon).", "r²SCAN+rVV10 relaxation in VASP, 6 runs (97 to 100 atoms): 357 to 1,134 s each on 16 vCPUs (AMD EPYC, Intel Xeon).", "r²SCAN response to a field in VASP, 4 runs (97 to 100 atoms): 763 to 1,616 s each on 16 vCPUs (AMD EPYC, Intel Xeon).", "r²SCAN+rVV10 force constants in VASP, 4 runs (97 to 100 atoms): 545 to 637 s each on 16 vCPUs (AMD EPYC, Intel Xeon).", "r²SCAN+rVV10 elastic constants in VASP, 6 runs (97 to 100 atoms): 569 to 1,202 s each on 16 vCPUs (AMD EPYC, Intel Xeon).", "HSE06 levels in VASP, 4 runs (97 to 100 atoms): 194 to 266 s each on 16 vCPUs (AMD EPYC, Intel Xeon).", "r²SCAN optical spectrum in VASP, 4 runs (97 to 100 atoms): 453 to 844 s each on 16 vCPUs (AMD EPYC, Intel Xeon)."]}